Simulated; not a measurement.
{"formula": "TiC", "space_group": "Fm-3m", "property": "dilute substitutional solute", "of": {"solute": "V", "on_the_site_of": "Ti"}, "method": {"name": "r²SCAN supercell, relaxed in a fixed cell and corrected for its strain", "program": "dft", "known_error": "In pure non-magnetic metals, plain r²SCAN missed 22 measured heats of solution by 0.13 eV on average and up to 0.5, 32 changes of volume by 0.6 Å³ and up to 3.8, with transition metals' the worst, and 18 bindings with a vacancy by 0.07 eV and up to 0.2, and all three heats at saturation were 0.3 to 0.7 eV too high; no compound was checked."}, "notes": ["One atom of V took the place of one of Ti in a supercell of 72 atoms that repeats every 9.7 Å, and the atoms were relaxed in the fixed cell.", "No site between the atoms was calculated. Each relaxation kept its starting symmetry, so a lower form with less would have been missed. Zero-point motion and the entropy of vibrations are left out."], "structure": {"cell": {"a": 4.328}, "sites": [["Ti", "4a", 0, 0, 0], ["C", "4b", 0.5, 0.5, 0.5]], "relaxed_in": "r²SCAN", "starting_structure": "a measured one from the Crystallography Open Database"}, "values": {"replaces": "Ti", "heat_of_solution_from_its_element_eV": -1.2, "chemical_potential_of_the_replaced_atom_for_that_heat_from_its_element_eV": -1.96, "heat_of_solution_at_saturation_eV": 0.01, "change_of_volume_Å3_per_solute_atom": -2.9}, "ground_state": {"method": "r²SCAN", "program": "dft", "energy_above_hull_meV_per_atom": 0, "magnetic_order": "none"}, "notes_on_the_results": {"notes": ["Its heat of solution on Ti is −1.20 eV, counted from bcc V (space group Im-3m), so dissolving it gives off heat. That is for the growth of the host that favours the solute most, with a chemical potential, counted from the element at 0 K, of −1.96 eV for Ti, in equilibrium with elemental C. At saturation the heat on Ti is 0.01 eV, with chemical potentials, counted from the elements at 0 K, of −1.21 eV for V and −1.96 eV for Ti, in equilibrium with elemental C and solid V₆C₅ from the Materials Project. With little or no cost even then, it may dissolve far beyond the dilute limit, or form a compound that isn't listed. The other elements' sites weren't calculated, and may be cheaper.", "Relaxing moves the nearest atoms: 6 C by 0.04 Å inwards on average. By the cell's stress and the host's bulk modulus, each atom of V would shrink the crystal by 2.9 Å³, or 28% of a mean atom's volume. The V has next to no moment."]}, "run_times": {"this_property": ["Choice of a supercell: 4 s on 16 vCPUs (Intel Xeon).", "r²SCAN single point, 3 runs (2 atoms, 7,776 k-points): 40 to 48 s each on 4 vCPUs, summing to 2.3 min.", "r²SCAN single point, 2 runs (72 atoms): 23 s (3×3×3 k-mesh, spin-polarised) and 58 s (6×6×6 k-mesh) on 16 vCPUs (AMD EPYC).", "r²SCAN relaxation in a fixed cell, 4 runs (72 atoms, 3×3×3 k-mesh): from 20 s (5 steps) to 49 s (spin-polarised, 5 steps) on 16 vCPUs (AMD EPYC), summing to 2.1 min.", "Together these used 65 vCPU-minutes.", "Its runs, timed or not, include those on the perfect crystal, but not any shared ones behind its elements' energies and its competing phases."]}}